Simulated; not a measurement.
{"formula": "La2NiN3", "space_group": "Immm", "property": "Bader charges", "method": {"name": "r²SCAN, with Bader's analysis of the density", "program": "our DFT code", "known_error": "In our tests on over 100 crystals, our DFT code's and VASP's mean charges of an element differed by 0.01 e in the median, and by about 0.3 e at most, in perchlorates, where our DFT code's match a calculation with all the electrons."}, "notes": ["Sites are numbered by element in the order of the structure's list, and are given only where an element's atoms differ by 0.05 e or more.", "A Bader charge is not an oxidation state: in a salt it's usually smaller, and in an alloy it also counts how the atoms share the space.", "Our own script averages the atoms' charges, and gives any maximum of the density on a bond between two like atoms of a non-metal or metalloid to those atoms.", "Electrons between the atoms, as in an electride, count as an atom's unless the density has a maximum there.", "The remaining notes are on the crystal's structure and ground state.", "r²SCAN can give a metal moments that are too large, or that the real one lacks, and can choose the wrong order."], "structure": {"cell": {"a": 3.722, "b": 3.737, "c": 12.699}, "sites": [["La", "4i", 0, 0, 0.3523], ["Ni", "2a", 0, 0, 0], ["N", "2d", 0.5, 0, 0.5], ["N", "4i", 0, 0, 0.1591]], "relaxed_in": "r²SCAN", "starting_structure": "a calculated one, made by putting other elements into a structure from the Materials Project or the Crystallography Open Database and relaxing it with the learned potential PET-OMat"}, "values": {"mean_charges_e": {"La": 1.84, "Ni": 0.73, "N": -1.47}, "charges_of_unlike_sites_e": {"N1": -1.29, "N2": -1.56}, "mean_basin_volumes_Å3": {"La": 18.5, "Ni": 11.8, "N": 13.2}}, "ground_state": {"method": "r²SCAN", "program": "our DFT code", "energy_above_hull_meV_per_atom": 23, "magnetic_order": "ferromagnetic"}, "run_times": {"this_property": ["Our DFT code, r²SCAN single point with Bader charges (6 atoms, 1,024 k-points, spin-polarised): 99 s on 4 vCPUs (AMD EPYC)."]}}